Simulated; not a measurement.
{"formula": "Ti7VN8", "space_group": "Fm-3m", "property": "surface energy and work function", "of": {"face": "(1 0 0)", "terminations": ["Ti4N4, with Ti3VN4 at 2.11 Å beneath it as cut", "Ti3VN4, with Ti4N4 at 2.11 Å beneath it as cut"]}, "method": {"name": "r²SCAN on a slab", "program": "dft", "known_error": "In our r²SCAN tests on four faces of Fe and Ni, work functions were 0.25 to 1.0 eV too low, and Fe's mean surface energy matched measurement; other magnets' are untested."}, "notes": ["The slab was started in the crystal's magnetic order, and no other was tried at the face.", "The surface stress is rough: in our test on one face of a metal, it went from 0.8 to 1.9 N/m with the mesh and the thickness.", "The moments are sizes, for each element's outermost atoms, however deep those lie. Each is within a sphere whose radius is about 0.4 of its atom's shortest bond, so a change in that bond at the face changes the value by that alone.", "The slab's two sides differ, so its energy and stress are their means, and any pair of numbers is in the order of the terminations.", "The slab is bare and stoichiometric. A learned potential (PET-OMat) chose its cut and starting positions, from which r²SCAN relaxed it, with its middle held. A reconstruction may have been missed, and no other thickness was tried.", "The remaining notes are on the crystal's structure and ground state.", "r²SCAN can give a metal moments that are too large, or that the real one lacks, and can choose the wrong order."], "structure": {"cell": {"a": 8.452}, "sites": [["Ti", "4a", 0, 0, 0], ["Ti", "24d", 0, 0.25, 0.25], ["V", "4b", 0.5, 0.5, 0.5], ["N", "8c", 0.25, 0.25, 0.25], ["N", "24e", 0.249, 0, 0]], "relaxed_in": "r²SCAN", "starting_structure": "an ordered model of a disordered alloy, made by putting other elements into a structure from the Materials Project or the Crystallography Open Database and relaxing it with the learned potential PET-OMat", "slab": {"atoms": 48, "thickness_A": 12.7, "surface_cell": {"a": 5.98, "b": 5.98, "gamma": 90.0}}}, "values": {"mean_surface_energy_J_per_m2": 1.48, "work_function_eV": [2.8, 2.84], "mean_tensile_surface_stress_averaged_over_directions_N_per_m": 4.1, "outer_atoms_move_out_from_slab_middle_A": [{"N": 0.05, "Ti": -0.13}, {"Ti": -0.11, "V": -0.12, "N": 0.04}], "moment_within_spheres_of_topmost_atoms_μB": [{"V": 1.36}, {"V": 1.39}], "their_moment_within_spheres_in_the_crystal_μB": [{"V": 1.44}, {"V": 1.44}]}, "ground_state": {"method": "r²SCAN", "program": "dft", "energy_above_hull_meV_per_atom": 5, "magnetic_order": "ferrimagnetic"}, "notes_on_the_results": {"notes": ["The cut breaks 33.6 Ti–Ti (2.99 Å), 19.6 Ti–N (2.10 to 2.11 Å), 11.2 Ti–V (2.99 Å) and 2.8 V–N (2.12 Å) bonds per nm², for the two new faces together."]}, "run_times": {"this_property": ["The learned potential PET-OMat, first guess at the structure, which DFT may not use (16 atoms): 10 s on 4 vCPUs (AMD EPYC).", "The learned potential PET-OMat, screening and relaxations of candidate slabs, 4 runs: from 27 s (at most 96 atoms, 1 face) to 61 s (at most 163 atoms, 1 face) on 16 vCPUs, summing to 3.0 min.", "r²SCAN relaxation in a fixed cell, 3 runs (spin-polarised, cell with vacuum): from 59 s (48 atoms, 49 k-points, 6 steps) to 3.3 min (64 atoms, 35 k-points, 8 steps) on 16 vCPUs (AMD EPYC), summing to 7.5 min.", "r²SCAN single point, 6 runs (spin-polarised): from 44 s to 3.4 min (both of those: 48 atoms, 100 k-points, cell with vacuum) on 16 vCPUs (AMD EPYC), summing to 10 min.", "Together these used 5.6 vCPU-hours.", "These runs were for 3 cuts of its faces together."]}}